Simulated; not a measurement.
{"formula": "SmOF", "space_group": "R-3m", "property": "point defect", "of": {"defect": "Zr on Sm's site"}, "method": {"name": "r²SCAN supercell at one k-point, searched from several starting structures in PBEsol, corrected for its size, and set against HSE06's band edges", "program": "VASP 6.6.1, with our DFT code for the band edges and the permittivity, and pydefect 0.10.1 for the correction"}, "notes": ["Charges from +1 to −1 were calculated, in a supercell of 66 atoms whose images lie 10.3 Å apart. There, at one mean-value k-point, away from Γ, VASP relaxed eleven defect structures with PBEsol, and then, with r²SCAN, the best at each charge that the defect held. A relaxation stops, often at its first step in the second functional, once it is predicted to gain under 4 meV more in the first or 8 meV in the second, and that gain is counted. One that runs out of steps may have up to 50 meV left. The size correction (after Kumagai and Oba) uses a static permittivity of 11.7 to 12.7 by axis.", "Aligned by the mean electrostatic potential, HSE06's valence-band top lies 0.71 eV below r²SCAN's, and its conduction-band bottom 0.40 eV above r²SCAN's, whose gap is 5.13 eV with the supercell's settings. The 4f electrons of Sm are held in the core, so any band edge, level or trapping that they would bring is left out. Unless it is said below, a deep level stays put while those edges move, so its depth changes by that edge's shift.", "The competing phases have Sm only as trivalent, so a real phase with another valence could raise the defect's least cost.", "Where Zr has a partly filled d or f shell, its levels are less sure, since r²SCAN misplaces such a shell.", "The remaining notes are on the crystal's structure and ground state.", "Sm is calculated as trivalent, with its 4f electrons held in the core, so their moment and levels are left out. Its PAW file is pslibrary's, regenerated with an added f projector that was set by agreement with VASP.", "Sm's empty 4f level may really lie below the conduction band, and narrow the gap.", "The gap in r²SCAN is usually too narrow, unless a real 4f level lies inside it."], "caution": "Some of these results are doubtful; see the notes after them.", "values": {"host_band_gap_eV": 6.24, "stable_charges": [1, 0, -1], "transition_levels": [{"charges": "+1/0", "above_valence_band_eV": 5.31, "below_conduction_band_eV": 0.93}, {"charges": "0/-1", "above_valence_band_eV": 5.5, "below_conduction_band_eV": 0.74}], "formation_energy_with_fermi_level_at_valence_band_top_eV": {"+1": -3.85, "0": 1.46, "-1": 6.96}, "formation_energy_with_fermi_level_in_mid_gap_eV": -0.73, "growth_for_these_energies": {"favours_the_defect": "most", "chemical_potentials_from_elements_at_0_K_eV": {"Zr": -0.4, "Sm": -1.61}, "in_equilibrium_with": ["solid SmF₃ from the Materials Project", "solid ZrO (structure by analogy)", "solid ZrO₂ from the Materials Project"]}, "unpaired_electrons_outside_4f_shells": {"+1": 0, "0": 1, "-1": 0}, "capture_of_a_carrier": {"charge_before": 0, "captures": "hole", "zero_phonon_line_eV": 5.31, "relaxation_energy_eV": 1.2, "mean_phonon_energy_meV": 59, "huang_rhys_factor": 20.2, "classical_barrier_to_nonradiative_capture_eV": 3.53, "emission_peak_if_radiative_eV": 4.12, "emission_width_at_300_K_eV": 0.69}}, "structure": {"cell": {"a": 3.898, "c": 19.401}, "sites": [["Sm", "6c", 0, 0, 0.2419], ["O", "6c", 0, 0, 0.1215], ["F", "6c", 0, 0, 0.3697]], "relaxed_in": "r²SCAN", "starting_structure": "a calculated one from the Materials Project"}, "ground_state": {"method": "r²SCAN", "program": "our DFT code", "energy_above_hull_meV_per_atom": 0, "magnetic_order_without_4f_moments": "none"}, "notes_on_the_results": {"notes": ["At a charge of +1, it has 4 O at 2.06 to 2.10 Å and 4 F at 2.53 to 2.58 Å, where Sm had 4 O at 2.33 Å and 4 F at 2.49 Å. At a charge of 0, with one unpaired electron and 61% of the atoms' spin on one Zr, it has 4 O at 2.10 to 2.21 Å and 2 F at 2.40 to 2.56 Å, where Sm had 4 O at 2.33 Å and 4 F at 2.49 Å (of which 2 F are now 2.70 Å away). At a charge of −1, it has 4 O at 2.08 to 2.31 Å and 1 F at 2.31 Å, where Sm had 4 O at 2.33 Å and 4 F at 2.49 Å (of which 3 F are now 2.76 to 2.89 Å away), and lies 0.4 Å off the site.", "At a charge of 0 the defect can capture a hole from the valence-band top, which frees 5.31 eV. The atoms then move, by 2.4 amu^½ Å in mass-weighted distance, and give 1.20 eV to phonons, so the emission peaks at 4.12 eV. Of that relaxation, 0.43 eV is the correction for the cell's size, mostly for the ions' polarisation beyond it. The motion and its forces are only those within the cell. By the forces that set off that motion, the phonons' mean energy is 59 meV, and so the Huang–Rhys factor is 20. That makes the band 0.63 eV wide at half its height in the cold, and 0.69 eV at 300 K. The two states' parabolas cross 3.5 eV up, which is the classical barrier to capture without light. Any error in HSE06's gap passes into these energies. Stiff modes rule the phonons' mean energy, so the Huang–Rhys factor is a lower bound. This isn't the light of a transition within Zr's own d or f shells, which wasn't calculated. The hole is taken from its band's edge, though by this method it first traps itself in this crystal, by 0.76 eV, which would lower the zero-phonon line by as much. In our tests in GaN, this method's emission peaks were 0.15 to 0.9 eV too low.", "F₂ and O₂ are taken as no richer than at 1000 K and 1 bar, and all else is at 0 K. With the Fermi level less than 3.85 eV above the valence-band top its energy is below zero, so it would form until it had pushed the Fermi level back.", "By this method, the last electron at a charge of −1 is bound hardly more deeply, if at all, than one that traps itself in the perfect crystal, which gains perhaps 0.60 eV with its self-interaction avoided. So it may belong or pass to the host, and that charge may not be stable. The charge 0 is stable by only 0.09 eV, which is within this method's error, so it may not be stable at all. Each charge's spin was chosen at a k-point that splits degenerate levels, and in PBEsol unless another came close there, so a higher one may be the true one. Only the nearest neighbours are listed, so longer bonds may be left out. HSE06 often makes so wide a gap too narrow, by a few tenths of an eV or, in the widest, by over 2 eV, so levels may lie further from one edge or both than is given, and one just inside the true gap may be missed. The edges' error also passes into the formation energies of charged states, and of those with a shallow or localised carrier."], "on_the_method": {"known_error": "Twenty donors' levels were 0.15 eV from measured ones on average, but the seven deeper than 0.1 eV were 0.4 off and the worst 1.4; formation energies were 0.5 eV off for Schottky and Frenkel pairs, nearly all in halides, and a like calculation of neutral oxygen vacancies was 0.8 eV off."}}, "run_times": {"this_property": ["Our DFT code, r²SCAN single point (6 atoms, 108 k-points): 3 s on 4 vCPUs (Intel Xeon 6975P-C).", "Our DFT code, HSE06 single point with band energies (6 atoms, 64 k-points, bands at 2 k-points): 18 s on 16 vCPUs (Intel Xeon).", "Our DFT code, r²SCAN single point with band energies (6 atoms, 256 k-points, bands at 4 k-points): 9 s on 4 vCPUs (Intel Xeon Platinum 8259CL).", "Our DFT code, r²SCAN DFPT Γ-point phonons, permittivity and Born charges with their ground state (6 atoms, 108 k-points): 70 s on 4 vCPUs (AMD EPYC).", "pydefect, finite-size charge corrections, 12 runs: 2 to 3 s each on 4 vCPUs, summing to 33 s.", "Its runs, timed or not, include those on the perfect crystal, and any on an element, but not those behind its hull of competing phases."]}}